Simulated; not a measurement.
{"material": "amorphous SiO₂/largely crystalline HfO₂ with an oxide layer of 50% Dy and 50% W", "family": "dipole layers between amorphous silica and largely crystalline hafnia", "design": {"dopant": "Dy", "codopant": "W", "share": 50}, "added_cations_1e14_per_cm2": {"Dy": 3.63, "W": 3.63}, "method": "Learned potentials made this structure. NEP89 quenched the two films, and PET-MAD relaxed them, and then, with every mass set to 25 u, melted the middle of the stack at 5000 K, held it at 3200 K for 4.5 ps, cooled it to 1400 K in 9 ps and then to 100 K, and relaxed it. r²SCAN in our DFT code at 500 eV (PAW, Γ point, dipole correction) then relaxed it for up to 12 steps, towards 0.12 eV/Å. Atoms tagged 0 stayed where the potentials put them, and those tagged 2 moved as one body. The undoped stacks' and crystalline oxides' values were calculated beforehand in our DFT code, with the same PAW files. A threshold shift is the vacuum step of a blank, which is the same stack with a layer of HfO₂, less this stack's. The learned potential is poor for open 4f shells, so it melted Y in place of Dy, and only the DFT relaxation tells the two apart. There Dy is trivalent, with its 4f electrons held in the core, so their levels are left out of the gap.", "check_against_measurements": "This method missed its check: for six elements, differences between mean shifts were 0.32 V off, where 0.25 was allowed and predicting no change gives 0.44. That supports a large change's direction, and not its size. The other quantities are unchecked. Measured with Dy alone, in other stacks: about −0.25 V from a 1 nm cap, of which an unknown share reached the interface (Van Elshocht et al., Journal of Vacuum Science and Technology B 27, 209, 2009). No measured shift was compared for W.", "limits": "There is no silicon channel, gate metal or fixed charge, and the layer was put at the interface by hand. The potentials have no explicit long-range electrostatics. PET-MAD's energies favour large dipoles more than r²SCAN's do, so it probably exaggerates differences between layers. The slab's free faces can set its gap. The melt's height is fixed by an assumed volume for each oxide, which the added thickness mostly repeats.", "note": "This is one small glass. Its step scatters from glass to glass by 0.6 to 1.2 V, depending on the layer, so only the mean of many is a prediction. A state's shares are as our DFT code divides it among the atoms, and another division would give other shares.", "caution": "Some of these results are doubtful; see the notes after them.", "zero_of_the_shifts": "The blank only adds HfO₂ to HfO₂, which should shift nothing, yet its vacuum step lies 0.26 ± 0.05 V from that of the stack with no layer, for an unknown cause. So the zero of these shifts is unsure by about that much, and those from the blank were mostly more negative than the measured ones.", "threshold_shift_of_all_cells_V": {"mean": -0.297, "standard_error": 0.073, "cells": 128, "mean_from_the_stack_with_no_layer": -0.032}, "r2SCAN": {"vacuum_step_hafnia_less_silica_eV": -1.356, "slab_gap_eV": 3.048, "highest_filled_state_shares": {"Si": 0.03, "O": 0.95, "Hf": 0.0, "Dy": 0.01, "W": 0.0}, "lowest_empty_state_shares": {"Si": 0.0, "O": 0.36, "Hf": 0.02, "Dy": 0.03, "W": 0.58}, "threshold_shift_V": -0.124, "largest_force_left_eV_per_angstrom": 0.106, "dopants": {"Dy": {"effective_coordination_number": 5.6, "oxygen_bond_angstrom": 2.277, "share_of_its_oxygens_on_Si": 0.17, "share_of_its_oxygens_on_Hf": 0.58}, "W": {"effective_coordination_number": 3.99, "oxygen_bond_angstrom": 1.801, "share_of_its_oxygens_on_Si": 0.06, "share_of_its_oxygens_on_Hf": 0.53}}, "Si_O_Si_bridges": 45, "oxygens_on_one_Si": 6, "O_O_bonds": 0}, "structure_from_the_learned_potentials": {"cell_angstrom": [10.5, 10.5, 30.0], "elements": "Si O Si O O O O O O Si O O Si O O O Si O O O Si O O O Si O O O O O Si O Si Si Si Si Si Si O O O O O Si Si O O O Si O O Si O Si Si O O Si O Si O O O O Si O O O O O Si O O Hf O O O O O O O O Hf Hf O Hf O O Hf O O O O O O O O O Hf Hf Hf Hf Hf Hf Hf O Hf O O O O O Hf Hf Hf Hf O O O Hf O O O Hf O O O Hf O O O O O Hf Hf O O O O Hf O Hf O O O O O O Dy O O W Dy O W O O O O O O O W W O O Dy O Dy O", "tags": "00101001100001000111111100000101000011100011011011010110011001000110111021122122111211212121211222121211122111121121221122221122221212211212122111111111111111111111111111", "positions_angstrom": [[4.132, 8.754, 5.922], [2.688, 8.373, 5.22], [9.824, 9.238, 12.166], [7.721, 10.191, 6.283], [6.846, 0.024, 10.701], [3.812, 10.216, 6.53], [1.936, 1.716, 6.041], [3.635, 3.168, 9.939], [3.063, 8.924, 12.22], [5.612, 3.394, 6.634], [0.353, 2.418, 8.13], [10.269, 0.332, 6.636], [8.254, 7.881, 8.458], [9.6, 2.588, 10.3], [8.756, 3.938, 7.893], [3.432, 5.638, 8.34], [9.342, 2.672, 8.724], [1.667, 1.526, 10.612], [1.301, 6.534, 12.756], [6.233, 2.57, 10.441], [4.082, 7.995, 11.437], [5.165, 4.945, 10.654], [8.087, 3.532, 12.537], [1.384, 6.273, 9.989], [0.407, 1.832, 6.592], [3.043, 1.366, 8.31], [9.001, 9.326, 8.44], [4.945, 4.82, 6.211], [0.233, 7.231, 5.542], [0.069, 9.193, 13.564], [9.237, 6.753, 5.98], [3.536, 7.756, 9.895], [8.638, 3.799, 6.266], [2.546, 6.866, 8.965], [3.883, 5.871, 6.785], [1.753, 7.31, 6.068], [0.493, 6.529, 11.336], [6.708, 3.161, 13.326], [4.295, 0.834, 10.763], [9.83, 2.774, 5.765], [2.514, 5.866, 5.89], [5.71, 3.415, 8.238], [0.17, 2.743, 12.484], [9.61, 3.998, 12.621], [7.04, 8.724, 6.064], [5.656, 4.394, 13.146], [8.205, 8.995, 12.253], [8.46, 1.379, 8.246], [5.183, 3.596, 9.756], [10.074, 0.223, 11.468], [4.424, 7.41, 6.81], [7.107, 8.933, 11.057], [5.634, 8.903, 5.26], [4.524, 5.061, 12.173], [0.168, 1.694, 11.201], [9.16, 6.843, 7.603], [8.917, 5.226, 5.552], [3.123, 1.641, 9.915], [7.718, 7.818, 9.984], [3.354, 1.25, 6.742], [6.888, 8.104, 7.586], [10.335, 8.0, 11.18], [7.098, 3.296, 5.969], [4.581, 2.198, 6.23], [8.854, 0.055, 7.396], [3.151, 4.379, 12.743], [6.096, 1.72, 12.78], [1.863, 7.658, 7.687], [5.631, 8.455, 11.417], [4.213, 6.621, 12.327], [5.852, 1.202, 11.206], [8.114, 7.74, 5.318], [9.192, 1.506, 24.725], [6.92, 1.592, 19.553], [8.088, 5.158, 21.13], [6.383, 1.503, 24.776], [9.193, 5.008, 24.723], [7.665, 4.45, 17.125], [1.453, 3.255, 22.964], [3.948, 8.504, 24.726], [5.347, 8.425, 20.761], [0.194, 8.448, 20.734], [1.834, 8.536, 19.326], [10.487, 10.253, 24.352], [4.197, 8.212, 15.006], [4.185, 3.247, 20.633], [3.943, 1.511, 24.721], [8.931, 6.393, 16.02], [7.82, 1.505, 23.253], [8.116, 1.425, 21.186], [3.984, 6.754, 22.767], [2.869, 8.507, 21.099], [9.199, 8.506, 24.726], [7.06, 3.248, 14.918], [5.756, 6.54, 19.184], [3.94, 5.008, 24.727], [6.382, 5.004, 24.777], [3.978, 3.262, 22.767], [6.967, 4.924, 19.467], [5.237, 6.755, 24.352], [6.656, 8.361, 19.146], [2.572, 5.006, 23.251], [9.669, 3.21, 20.689], [9.496, 6.804, 20.634], [4.261, 6.619, 20.668], [6.703, 3.255, 22.963], [10.49, 6.755, 24.348], [8.095, 8.572, 20.818], [9.94, 4.464, 14.223], [0.457, 10.198, 18.966], [2.872, 1.525, 21.128], [9.229, 3.254, 22.769], [1.778, 5.01, 14.013], [1.69, 1.46, 19.456], [7.82, 5.005, 23.252], [4.38, 10.235, 20.675], [9.232, 10.253, 22.768], [1.133, 5.006, 24.774], [9.29, 2.293, 16.213], [9.53, 10.255, 20.613], [1.133, 1.504, 24.78], [6.389, 8.506, 24.778], [6.706, 10.254, 22.96], [5.232, 3.255, 24.35], [5.959, 10.308, 19.202], [8.286, 6.632, 18.916], [6.708, 6.756, 22.966], [5.24, 10.253, 24.351], [1.456, 10.255, 22.964], [3.983, 10.252, 22.769], [3.017, 10.262, 19.203], [9.233, 6.756, 22.766], [0.089, 5.105, 20.615], [2.575, 8.506, 23.252], [2.569, 1.506, 23.253], [5.391, 1.588, 20.897], [2.879, 4.926, 21.075], [1.459, 6.757, 22.958], [5.44, 4.83, 20.863], [10.483, 3.254, 24.352], [1.931, 3.158, 15.048], [7.824, 8.505, 23.254], [1.139, 8.504, 24.775], [2.512, 8.318, 17.239], [0.418, 3.004, 19.11], [8.207, 3.248, 19.373], [2.914, 6.736, 19.183], [2.307, 6.362, 15.225], [9.797, 0.262, 17.182], [8.159, 8.804, 17.592], [10.417, 8.716, 16.433], [2.558, 1.66, 15.784], [5.564, 3.805, 16.526], [10.483, 4.553, 16.962], [3.975, 7.473, 16.567], [4.242, 2.019, 16.236], [5.293, 8.278, 17.468], [0.254, 7.036, 18.556], [2.446, 0.279, 14.729], [4.483, 5.675, 16.66], [2.981, 3.094, 19.016], [5.766, 3.249, 18.754], [9.096, 4.051, 16.047], [9.418, 7.5, 17.282], [8.547, 0.494, 18.906], [9.977, 5.232, 11.616], [2.056, 8.465, 13.99], [0.207, 1.386, 20.959], [1.599, 4.892, 19.046], [1.468, 1.279, 17.176]]}, "structure_after_r2SCAN": {"cell_angstrom": [10.5, 10.5, 30.0], "elements": "Si O Si O O O O O O Si O O Si O O O Si O O O Si O O O Si O O O O O Si O Si Si Si Si Si Si O O O O O Si Si O O O Si O O Si O Si Si O O Si O Si O O O O Si O O O O O Si O O Hf O O O O O O O O Hf Hf O Hf O O Hf O O O O O O O O O Hf Hf Hf Hf Hf Hf Hf O Hf O O O O O Hf Hf Hf Hf O O O Hf O O O Hf O O O Hf O O O O O Hf Hf O O O O Hf O Hf O O O O O O Dy O O W Dy O W O O O O O O O W W O O Dy O Dy O", "tags": "00101001100001000111111100000101000011100011011011010110011001000110111021122122111211212121211222121211122111121121221122221122221212211212122111111111111111111111111111", "positions_angstrom": [[4.132, 8.754, 5.922], [2.688, 8.373, 5.22], [9.854, 9.178, 12.167], [7.721, 10.191, 6.283], [6.891, -0.079, 10.624], [3.812, 10.216, 6.53], [1.936, 1.716, 6.041], [3.692, 3.104, 9.99], [3.052, 8.775, 12.219], [5.612, 3.394, 6.634], [0.353, 2.418, 8.13], [10.269, 0.332, 6.636], [8.254, 7.881, 8.458], [9.632, 2.524, 10.289], [8.756, 3.938, 7.893], [3.432, 5.638, 8.34], [9.342, 2.672, 8.724], [1.71, 1.402, 10.568], [1.332, 6.424, 12.738], [6.284, 2.459, 10.372], [4.114, 7.906, 11.436], [5.302, 4.865, 10.642], [8.148, 3.474, 12.337], [1.401, 6.256, 9.969], [0.407, 1.832, 6.592], [3.043, 1.366, 8.31], [9.001, 9.326, 8.44], [4.945, 4.82, 6.211], [0.233, 7.231, 5.542], [0.132, 9.166, 13.55], [9.237, 6.753, 5.98], [3.577, 7.72, 9.884], [8.638, 3.799, 6.266], [2.546, 6.866, 8.965], [3.883, 5.871, 6.785], [1.753, 7.31, 6.068], [0.525, 6.468, 11.321], [6.836, 3.042, 13.193], [4.34, 0.742, 10.724], [9.83, 2.774, 5.765], [2.514, 5.866, 5.89], [5.71, 3.415, 8.238], [0.254, 2.621, 12.402], [9.686, 3.872, 12.457], [7.04, 8.724, 6.064], [5.733, 4.249, 13.132], [8.23, 8.946, 12.263], [8.46, 1.379, 8.246], [5.236, 3.524, 9.756], [10.083, 0.131, 11.408], [4.424, 7.41, 6.81], [7.134, 8.856, 11.067], [5.634, 8.903, 5.26], [4.629, 4.959, 12.14], [0.212, 1.578, 11.133], [9.16, 6.843, 7.603], [8.917, 5.226, 5.552], [3.17, 1.58, 9.909], [7.739, 7.76, 9.984], [3.354, 1.25, 6.742], [6.888, 8.104, 7.586], [10.34, 7.921, 11.206], [7.098, 3.296, 5.969], [4.581, 2.198, 6.23], [8.854, 0.055, 7.396], [3.242, 4.245, 12.607], [6.197, 1.601, 12.697], [1.863, 7.658, 7.687], [5.655, 8.41, 11.459], [4.281, 6.507, 12.275], [5.905, 1.094, 11.137], [8.114, 7.74, 5.318], [9.753, 1.178, 24.304], [7.436, 1.264, 19.171], [8.646, 4.831, 20.717], [6.944, 1.176, 24.354], [9.754, 4.681, 24.301], [7.928, 4.244, 16.896], [2.014, 2.927, 22.542], [4.51, 8.177, 24.305], [5.877, 8.101, 20.339], [0.726, 8.137, 20.36], [2.325, 8.24, 18.93], [11.048, 9.925, 23.93], [4.475, 7.846, 14.684], [4.718, 2.923, 20.195], [4.504, 1.183, 24.3], [9.257, 6.104, 15.699], [8.382, 1.178, 22.831], [8.652, 1.095, 20.772], [4.546, 6.426, 22.345], [3.413, 8.161, 20.68], [9.76, 8.179, 24.304], [7.326, 3.051, 14.74], [6.262, 6.206, 18.767], [4.502, 4.681, 24.305], [6.943, 4.676, 24.355], [4.539, 2.934, 22.345], [7.479, 4.612, 19.092], [5.798, 6.427, 23.931], [7.15, 8.034, 18.731], [3.133, 4.678, 22.829], [10.192, 2.898, 20.268], [10.04, 6.488, 20.232], [4.773, 6.303, 20.234], [7.264, 2.928, 22.541], [11.051, 6.427, 23.926], [8.625, 8.256, 20.42], [10.067, 4.278, 14.054], [0.938, 9.862, 18.552], [3.406, 1.227, 20.702], [9.79, 2.926, 22.347], [1.869, 4.826, 13.886], [2.187, 1.143, 19.052], [8.381, 4.678, 22.83], [4.908, 9.918, 20.256], [9.793, 9.926, 22.347], [1.695, 4.678, 24.352], [9.553, 2.005, 15.967], [10.044, 9.927, 20.194], [1.694, 1.176, 24.358], [6.951, 8.179, 24.356], [7.268, 9.926, 22.539], [5.794, 2.928, 23.928], [6.469, 9.989, 18.793], [8.79, 6.339, 18.538], [7.269, 6.429, 22.544], [5.801, 9.926, 23.929], [2.018, 9.928, 22.542], [4.544, 9.924, 22.348], [3.513, 9.957, 18.818], [9.794, 6.429, 22.344], [0.632, 4.787, 20.208], [3.137, 8.179, 22.831], [3.13, 1.178, 22.831], [5.923, 1.25, 20.521], [3.408, 4.615, 20.615], [2.02, 6.429, 22.537], [5.962, 4.52, 20.485], [11.044, 2.926, 23.931], [2.127, 2.944, 14.807], [8.386, 8.178, 22.832], [1.701, 8.176, 24.354], [2.903, 8.17, 16.867], [0.944, 2.705, 18.717], [8.713, 2.924, 18.97], [3.457, 6.464, 18.696], [2.472, 6.1, 15.127], [10.226, -0.105, 16.758], [8.711, 8.519, 17.247], [10.938, 8.327, 16.048], [2.863, 1.434, 15.406], [5.822, 3.525, 16.319], [10.763, 4.265, 16.72], [4.336, 7.19, 16.281], [4.566, 1.763, 15.795], [5.731, 7.97, 17.093], [0.756, 6.699, 18.196], [2.671, 0.077, 14.338], [4.77, 5.374, 16.336], [3.5, 2.779, 18.561], [6.221, 2.908, 18.457], [9.351, 3.763, 15.84], [9.901, 7.158, 16.929], [9.056, 0.193, 18.502], [10.047, 5.139, 11.508], [2.106, 8.268, 14.027], [0.733, 1.059, 20.543], [2.111, 4.594, 18.621], [1.865, 0.971, 16.827]]}, "notes_on_the_results": {"known_limit": "Where our DFT code holds a lanthanide's 4f shell in the core, it uses pslibrary's PAW files with an added f projector. That projector was set by agreement with VASP, so a repeat in VASP isn't wholly independent. "}, "run_times": ["melt and quench of 2 cells with the learned potential PET-MAD, 64 runs (170 atoms): 2,054 to 5,430 s each on 4 vCPUs (AMD EPYC, Intel Xeon).", "r²SCAN relaxation in our DFT code, 128 runs (170 atoms): 115 to 960 s each on 16 vCPUs (AMD EPYC, Intel Xeon).", "HSE06 single point in our DFT code, 4 runs (170 atoms): 704 to 1,156 s each on 16 vCPUs (AMD EPYC, Intel Xeon)."]}